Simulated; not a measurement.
{"formula": "WMn3Pd12", "space_group": "P4/mmm", "property": "relaxed structure and formation energy", "method": {"name": "r²SCAN", "program": "dft", "known_error": "On magnetic metals in our tests, it missed measured formation enthalpies by 0.08 eV per atom and volumes by 2% on average. Its competing phases and elements may have used any of our builds. Put on one zero, their energies agreed within 0.13 meV per atom in nine of ten, but about one magnetic run in fifty ended in another state."}, "notes": ["A learned potential took the relaxation's first steps, and DFT finished it. No distortion of lower symmetry was looked for, except any that an order of spins or orbitals brings, so the crystal may be unstable against one.", "The values with spin–orbit coupling rest on a further run, with no atom moved and the spins started along c. All the others leave it out.", "The hull is built from a list of measured and predicted phases of these elements, in the same method. Most of those were relaxed by a learned potential and then loosely by DFT, which in a few left the potential's cell as it was.", "In our tests the cohesive energies of 22 transition metals missed by 0.4 eV per atom on average, and a compound carries its elements' errors in proportion.", "The states at the Fermi level are averaged over about 0.1 eV.", "A label such as Mn1 counts that element's sites, in the structure's order.", "The formation energy is relative to bcc W, antiferromagnetic δ-Mn (lower in r²SCAN than its usual form) and fcc Pd (ferromagnetic in r²SCAN, unlike the real metal; the moments lower that metal by about 10 meV per Pd atom).", "Our list of phases has no other structure of this formula, so none was compared.", "r²SCAN can give a metal moments that are too large, or that the real one lacks, and can choose the wrong order."], "caution": "Some of these results are doubtful; see the notes after them.", "structure": {"cell": {"a": 3.899, "c": 15.645}, "sites": [["W", "1a", 0, 0, 0], ["Mn", "1b", 0, 0, 0.5], ["Mn", "2g", 0, 0, 0.2542], ["Pd", "1c", 0.5, 0.5, 0], ["Pd", "1d", 0.5, 0.5, 0.5], ["Pd", "2h", 0.5, 0.5, 0.2479], ["Pd", "4i", 0, 0.5, 0.1204], ["Pd", "4i", 0, 0.5, 0.3751]], "relaxed_in": "r²SCAN", "before_relaxation": {"source": "a calculated one from the Alexandria database", "space_group": "P4/mmm", "cell": {"a": 3.931, "c": 15.692}, "sites": [["W", "1a", 0, 0, 0], ["Mn", "1b", 0, 0, 0.5], ["Mn", "2g", 0, 0, 0.2553], ["Pd", "1c", 0.5, 0.5, 0], ["Pd", "1d", 0.5, 0.5, 0.5], ["Pd", "2h", 0.5, 0.5, 0.2484], ["Pd", "4i", 0, 0.5, 0.1213], ["Pd", "4i", 0, 0.5, 0.3753]]}}, "values": {"formation_energy_eV_per_atom": -0.287, "energy_above_hull_meV_per_atom": 13, "cohesive_energy_eV_per_atom": 4.47, "band_gap_eV": 0.0, "states_at_fermi_level_per_eV_per_atom": 0.53, "unenhanced_sommerfeld_coefficient_mJ_per_K2_per_mol_of_atoms": 1.24, "density_g_per_cm3": 11.35, "volume_Å3_per_atom": 14.87, "magnetic_order": "ferromagnetic", "kind_of_order_is_decided_in_this_method": false, "net_moment_μB_per_formula_unit": 14.22, "formation_energy_with_spin_orbit_eV_per_atom": -0.284, "band_gap_with_spin_orbit_eV": 0.0, "states_at_fermi_level_with_spin_orbit_per_eV_per_atom": 0.53, "dimensions_of_bonding": 3, "is_polar": false, "nearest_neighbours_Å": {"Pd–Pd": 2.71, "W–Pd": 2.71, "Mn–Pd": 2.72}, "neighbours": {"W": "12 Pd (8 at 2.71 and 4 at 2.76 Å) [cuboctahedron]", "Mn1 and Mn2": "12 Pd at 2.72 to 2.86 Å [cuboctahedron]", "Pd1": "8 Pd at 2.71 Å and 4 W at 2.76 Å [cuboctahedron]", "Pd2, Pd3 and Pd5": "4 Mn at 2.72 to 2.76 Å and 8 Pd at 2.76 to 2.79 Å [cuboctahedron]", "Pd4": "2 W at 2.71 Å, 8 Pd (2 at 2.71, 4 at 2.76 and 2 at 2.79 Å) and 2 Mn at 2.86 Å [cuboctahedron]"}, "shortest_distances_of_other_pairs_Å": {"Mn–Mn": 3.85, "W–W": 3.9, "W–Mn": 3.98}, "lowest_mixture_of_other_formulas": [{"formula": "MnPd2", "space_group": "Pnma", "share_of_atoms": 0.562, "formation_energy_eV_per_atom": -0.454, "structure_is_from": "the Materials Project"}, {"formula": "WPd8", "space_group": "I4/mmm", "share_of_atoms": 0.422, "formation_energy_eV_per_atom": -0.107, "structure_is_from": "Alexandria"}, {"formula": "W", "share_of_atoms": 0.016}], "energy_above_that_mixture_meV_per_atom": 13}, "notes_on_the_results": {"notes": ["The magnetic order is undecided, since the lowest states are too close to rank with confidence."]}, "run_times": {"relaxation_and_ground_state": ["The learned potential PET-OMat, first guess at the structure, which DFT may not use (16 atoms): 19 s on 4 vCPUs (AMD EPYC).", "r²SCAN single point, 5 runs (16 atoms, spin-polarised): from 21 s (32 k-points) to 94 s (196 k-points, light settings) on 4 vCPUs (Intel Xeon), summing to 3.8 min.", "r²SCAN single point, 16 runs (spin-polarised): from 9 s (16 atoms, 256 k-points, light settings) to 2.6 min (32 atoms, 576 k-points) on 16 vCPUs, summing to 12 min.", "r²SCAN relaxation (16 atoms, 196 k-points, spin-polarised, 5 steps): 15 s on 16 vCPUs (AMD EPYC).", "r²SCAN single point with band energies (16 atoms, 1,152 k-points, bands at 111 k-points, spin-polarised): 50 s on 16 vCPUs (AMD EPYC).", "r²SCAN single point with density of states (16 atoms, 98 k-points, 784-point k-mesh for the density of states, spin-polarised): 28 s on 16 vCPUs (Intel Xeon).", "r²SCAN+SOC single point with density of states (16 atoms, 98 k-points, 784-point k-mesh for the density of states): 57 s on 16 vCPUs (AMD EPYC).", "Together these used 4.2 vCPU-hours."]}}